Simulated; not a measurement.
{"formula": "Fr2Cu3CoF12", "space_group": "C2/m", "property": "orbital make-up of the electronic states", "method": {"name": "r²SCAN+U (U = 2.3 eV on Co), with Löwdin's projections of the states", "program": "our DFT code", "known_error": "In our tests on eleven compounds of Cr to Ni, VASP's U, which acts on other orbitals than our DFT code's, gave the d states 1 to 9 points more of the valence edge, in one made the lowest empty state another band's, and moved the d states' centre up by up to 0.4 eV and the anion's p down by up to 0.6 in the five where those were compared, while another choice of orbitals often changes a share by 10 to 60% of itself."}, "notes": ["Our DFT code projects the states on free atoms' orbitals, made orthogonal by Löwdin's method, and our own script averages over energy, so counts and shares are approximate.", "A shell's centre is the mean energy of the middle 80% of its filled states, over all its element's atoms, and its marks are the means around their 10% and 90% points. Its count includes its share of the bonds, so a formally empty shell has one too.", "What a shell has below the lowest energy that is counted, as in the 2s bands of N, O and F, is left out, so its count can be short.", "Energies are from the Fermi level, and states are counted down to −12 eV. A shell may have gaps between its marks, so its centre is a mean and needn't be a level. Weight in a distant band can pull a mark far out, and the centre too.", "The U lowers the filled states of the shell that it acts on and raises the empty ones, so these figures depend on its size.", "Densities of states are of both spins, and are converged to about 5%, except beside narrow peaks and in dips. Those at the Fermi level are averaged over about 0.1 eV, so beside a steep edge they take in its tail.", "The empty d shell of Fr isn't projected on, though those of Ca, Sr and Ba are. So the other atoms' figures take in part of that weight, and can read up to about a fifth higher than they would beside one of those three.", "The rest of the states lies in shells that aren't named, such as most elements' outer s, or in no orbital, as between the atoms. Most metals' empty p shells aren't projected on, so their neighbours' counts and shares take in part of that weight.", "The values leave out spin–orbit coupling.", "The remaining notes are on the crystal's structure and ground state.", "Nearly all the compounds of Fr from which the hull is built are copies of like elements' compounds, so a missing competing phase is likelier than usual.", "r²SCAN+U can choose the wrong magnetic order, or give one to a crystal that really has none.", "With a U, an order of the d orbitals can distort a crystal far more than it really does."], "caution": "The crystal's structure or ground state is in some doubt; see the notes after the results.", "structure": {"cell": {"a": 12.412, "b": 7.353, "c": 7.345, "beta": 125.25}, "sites": [["Fr", "4i", 0.3806, 0, 0.6335], ["Cu", "2a", 0, 0, 0], ["Cu", "4e", 0.25, 0.25, 0], ["Co", "2c", 0, 0, 0.5], ["F", "4i", 0.0763, 0, 0.3476], ["F", "4i", 0.3172, 0, 0.056], ["F", "8j", 0.1231, 0.1954, 0.6915], ["F", "8j", 0.125, 0.1858, 0.0667]], "relaxed_in": "r²SCAN+U (U = 2.3 eV on Co)", "starting_structure": "a guess, made by putting other elements into another crystal's structure, with its cell estimated from like compounds, by learned potentials and a fit to DFT's volumes"}, "values": {"filled_shells": {"Cu 3d": {"electrons_per_atom": 8.9, "centre_eV": -3.42, "lower_mark_eV": -6.2, "upper_mark_eV": -1.5}, "Co 3d": {"electrons_per_atom": 6.7, "centre_eV": -6.02, "lower_mark_eV": -8.3, "upper_mark_eV": -2.4}, "F 2p": {"electrons_per_atom": 5.7, "centre_eV": -4.38, "lower_mark_eV": -6.6, "upper_mark_eV": -2.5}}, "states_at_the_fermi_level_per_eV_per_atom": 0.063, "mean_states_per_eV_per_atom_in_ranges_from_the_fermi_level": {"−1.5 to 0 eV": 0.13, "−0.3 to 0 eV": 0.061, "0 to 0.3 eV": 0.16, "0 to 1.5 eV": 0.22}, "shares_at_the_fermi_level_percent": {"Cu 3d": 66, "F 2p": 31, "the rest": 3}, "states_at_the_fermi_level_per_eV_per_atom_of_its_element": {"Cu 3d": 0.25, "Co 3d": 0.003, "F 2p": 0.029}}, "ground_state": {"method": "r²SCAN+U", "program": "our DFT code", "energy_above_hull_meV_per_atom": 0, "magnetic_order": "ferrimagnetic"}, "notes_on_the_results": {"notes": ["Within 1.5 eV of the Fermi level the density of states, per eV and atom and averaged over about 0.1 eV, is highest (0.58) at +0.40 eV. It stays above half of that from +0.23 to +0.58 eV. Unaveraged, it is under 0.002, as in a gap or a very light band, from about +1.07 to +1.62 eV.", "The remaining notes are on the crystal's structure and ground state.", "The crystal's relaxation began in space group R-3m with 18 atoms in the primitive cell, and didn't keep that symmetry.", "The electrons with a U may settle in several states, and this is the lowest that a search found in this cell.", "The crystal comes out as a metal with its U, which suits insulators: a U favours moments, and an order of charges or orbitals that would open a gap can be missed."]}, "run_times": {"this_property": ["Our DFT code, r²SCAN+U single point with density of states (18 atoms, 150 k-points, 1,573-point k-mesh for the density of states, spin-polarised): 7.7 min on 16 vCPUs (Intel Xeon)."]}}